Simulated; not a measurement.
{"formula": "ZrNiCuAl", "space_group": "P6_3mc", "property": "electric field gradients and quadrupole couplings", "method": {"name": "r²SCAN", "program": "our DFT code", "known_error": "In our tests on 74 crystals, none a known magnet or with a U, 83 quadrupole couplings lay typically 10% from the measured ones, but small ones can be far off, and in four salts with nearly degenerate d orbitals Fe's Mössbauer splittings were mostly 1.6 to 3 times too large."}, "notes": ["The gradients are for atoms at rest. Vzz is the tensor's principal value of largest size. A coupling is the size of eQVzz/h, for the isotope's tabulated quadrupole moment Q (Stone, IAEA, INDC(NDS)-0833, 2021).", "The gradient at Ni is less sure than the known error says. In our repeats of gradients over 0.3 × 10²¹ V/m² that passed our other checks, our DFT code's and VASP's sizes differed by over a quarter at 17 of 48 sites of Ni and 12 of 44 of Ir, against 4% of all others.", "The gradients are those of the magnetic state, whose order, uneven filling of the orbitals or slight distortion can give a site a gradient or an asymmetry that the structure's symmetry forbids. Where it makes a site's atoms differ, the largest is given. An NQR line leaves out the hyperfine field of that order, which would split it."], "caution": "Some of these results are doubtful; see the notes after them.", "structure": {"cell": {"a": 4.148, "c": 7.983}, "sites": [["Zr", "2b", "1/3", "2/3", 0], ["Ni", "2b", "1/3", "2/3", 0.334], ["Cu", "2b", "1/3", "2/3", 0.6666], ["Al", "2a", 0, 0, 0.2639]], "relaxed_in": "r²SCAN", "starting_structure": "a calculated one from the Open Quantum Materials Database"}, "values": {"sites": {"Zr": {"Vzz_1e21_V_per_m2": -5.84, "asymmetry": 0.0, "isotope": "91Zr", "quadrupole_coupling_size_MHz": 24.9, "highest_NQR_line_MHz": 7.46}, "Ni": {"Vzz_1e21_V_per_m2": 0.72, "asymmetry": 0.0, "isotope": "61Ni", "quadrupole_coupling_size_MHz": 2.83, "highest_NQR_line_MHz": 1.42}, "Cu": {"Vzz_1e21_V_per_m2": -0.45, "asymmetry": 0.0, "Vzz_axis": "along c (along its bonds to Ni and Zr)", "isotope": "63Cu", "quadrupole_coupling_size_MHz": 2.41, "highest_NQR_line_MHz": 1.2}, "Al": {"Vzz_1e21_V_per_m2": 4.07, "asymmetry": 0.0, "isotope": "27Al", "quadrupole_coupling_size_MHz": 14.4, "highest_NQR_line_MHz": 4.33}}}, "ground_state": {"method": "r²SCAN", "program": "our DFT code", "energy_above_hull_meV_per_atom": 8, "magnetic_order": "ferromagnetic", "kind_of_order_is_decided_in_this_method": false}, "notes_on_the_results": {"notes": ["By Löwdin's projections, Cu's d orbitals hold 9.65 electrons, and dxy + dx²−y² − (dxz + dyz)/2 − dz² is +0.01, with z along the axis of Vzz. These counts move charge from anions to cations, so they compare only between sites with like neighbours, and to about 0.03 electron. A positive imbalance makes Vzz more positive, but uneven p orbitals, which aren't counted, often outweigh it.", "At Zr, Ni and Al, a coarser mesh of k-points may change the gradient by up to a quarter, or by 0.04 × 10²¹ V/m² where it is small.", "The remaining notes are on the crystal's structure and ground state.", "The magnetic order is undecided, since the lowest states are too close to rank with confidence. DFT often gives a metal weak moments that the real one lacks, so this one's may not be real."]}, "run_times": {"this_property": ["Our DFT code, r²SCAN single point with electric field gradients, 2 runs (8 atoms, spin-polarised): 44 s (1,800 k-points) and 2.9 min (4,400 k-points) on 16 vCPUs.", "Our DFT code, r²SCAN single point (8 atoms, 1,008 k-points, spin-polarised): 3.9 min on 4 vCPUs (Intel Xeon).", "Together these used 74 vCPU-minutes."]}}